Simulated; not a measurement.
{"formula": "PdN2F2", "space_group": "C2/m", "property": "infrared spectrum", "method": {"name": "r²SCAN+rVV10, from the harmonic vibrations at Γ and the Born charges, with the response to a field in r²SCAN", "program": "dft", "known_error": "In our tests of r²SCAN on 200 measured infrared and Raman lines of 41 crystals, half of the frequencies were within 1.6% and nine in ten within 7%, soft ones worst, but no intensity was compared with a measurement."}, "notes": ["By symmetry, the optical modes are 4Ag + 2Bg, seen in Raman spectra alone; and 2Au + 4Bu, seen in infrared spectra alone.", "Only a few kinds of bond are examined in naming a mode's motion, so it may also stretch others.", "The lines are at their harmonic, transverse frequencies. Stability away from Γ wasn't calculated. Intensities are areas, averaged over directions and for a mole of the formula as it's written. A relative one has the largest as 100, and is null where symmetry forbids the line. Brackets give the direction of the field that is absorbed. Only the main shares of the kinetic energy are given."], "caution": "The crystal's structure or ground state is in some doubt; see the notes after the results.", "values": {"infrared_active_lines": 6, "strongest_line_cm-1": 443, "its_intensity_km_per_mol": 482, "total_intensity_km_per_mol": 568, "highest_polar_longitudinal_frequency_cm-1": 547, "lines": [{"frequency_cm-1": 39, "symmetry": "Au (∥ b)", "relative_intensity": 0, "raman_active": false, "kinetic_energy": "N 84%", "motion": "shifts N₂ groups"}, {"frequency_cm-1": 48, "symmetry": "Bu (⊥ b)", "relative_intensity": 0, "raman_active": false, "kinetic_energy": "N 84%", "motion": "shifts N₂ groups"}, {"frequency_cm-1": 97, "symmetry": "Bg", "relative_intensity": null, "raman_active": true, "kinetic_energy": "N 100%", "motion": "turns N₂ groups"}, {"frequency_cm-1": 101, "symmetry": "Bu (⊥ b)", "relative_intensity": 0, "raman_active": false, "kinetic_energy": "N 83%, Pd 15%", "motion": "shifts N₂ groups"}, {"frequency_cm-1": 114, "symmetry": "Ag", "relative_intensity": null, "raman_active": true, "kinetic_energy": "F 87%"}, {"frequency_cm-1": 138, "symmetry": "Ag", "relative_intensity": null, "raman_active": true, "kinetic_energy": "N 87%", "motion": "turns N₂ groups"}, {"frequency_cm-1": 224, "symmetry": "Bu (⊥ b)", "relative_intensity": 3, "raman_active": false, "kinetic_energy": "F 76%, Pd 23%"}, {"frequency_cm-1": 357, "symmetry": "Bg", "relative_intensity": null, "raman_active": true, "kinetic_energy": "F 100%", "motion": "stretches Pd–F"}, {"frequency_cm-1": 443, "symmetry": "Au (∥ b)", "relative_intensity": 100, "raman_active": false, "kinetic_energy": "F 74%, Pd 26%", "motion": "stretches Pd–F"}, {"frequency_cm-1": 447, "symmetry": "Ag", "relative_intensity": null, "raman_active": true, "kinetic_energy": "F 100%", "motion": "stretches Pd–F"}, {"frequency_cm-1": 514, "symmetry": "Bu (⊥ b)", "relative_intensity": 15, "raman_active": false, "kinetic_energy": "F 74%, Pd 26%", "motion": "stretches Pd–F"}, {"frequency_cm-1": 2403, "symmetry": "Ag", "relative_intensity": null, "raman_active": true, "kinetic_energy": "N 100%", "motion": "stretches N–N"}]}, "structure": {"cell": {"a": 7.468, "b": 3.037, "c": 6.966, "beta": 90.06}, "sites": [["Pd", "2a", 0, 0, 0], ["N", "4i", 0.0574, 0, 0.4513], ["F", "4i", 0.3711, 0, 0.1271]], "relaxed_in": "r²SCAN+rVV10", "starting_structure": "a calculated one from the Alexandria database"}, "ground_state": {"method": "r²SCAN+rVV10", "program": "dft", "energy_above_hull_meV_per_atom": 128, "magnetic_order": "none"}, "notes_on_the_results": {"notes": ["The Born charges, as means over directions and each element's atoms, are 1.93 for Pd, 0.00 for N and −0.96 for F. A line's dipole needn't follow from the mean Born charges, since their principal values run from 0.66 to 3.71 for Pd and from −1.86 to −0.32 for F.", "The remaining notes are on the crystal's structure and ground state.", "The crystal's relaxation began in space group P-1 with 5 atoms in the primitive cell, and ended within 0.03 Å of the higher symmetry of space group C2/m.", "In our tests on compounds of Rh, Ir, Pd, Pt or Au with oxygen or a halogen, so narrow a gap in r²SCAN+rVV10 was typically 45 to 65% narrower than HSE06's, which may itself be too wide."]}, "run_times": {"this_property": ["r²SCAN+rVV10 finite-difference Γ-point phonons with their ground state (5 atoms, 320 k-points): 2.9 min on 16 vCPUs (Intel Xeon).", "r²SCAN DFPT permittivity and Born charges with their ground state (5 atoms, 320 k-points, 640-point k-mesh for the field's response in a reduced basis, 1,120-point k-mesh for the sum of the electric susceptibility): 63 s on 16 vCPUs (Intel Xeon).", "Together these used 63 vCPU-minutes."]}}